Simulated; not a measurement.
{"formula": "TiCo5Ga2", "space_group": "I4/mmm", "property": "Bader charges", "method": {"name": "r²SCAN, with Bader's analysis of the density", "program": "our DFT code", "known_error": "In our tests on over 100 crystals, our DFT code's and VASP's mean charges of an element differed by 0.01 e in the median, and by about 0.3 e at most, in perchlorates, where our DFT code's match a calculation with all the electrons."}, "notes": ["Sites are numbered by element in the order of the structure's list, and are given only where an element's atoms differ by 0.05 e or more.", "A Bader charge is not an oxidation state: in a salt it's usually smaller, and in an alloy it also counts how the atoms share the space.", "Our own script averages the atoms' charges, and gives any maximum of the density on a bond between two like atoms of a non-metal or metalloid to those atoms.", "Electrons between the atoms, as in an electride, count as an atom's unless the density has a maximum there.", "The remaining notes are on the crystal's structure and ground state.", "r²SCAN puts the magnetic metals Cr, Fe and Co too low in energy beside many of their compounds, so one that has been made can seem unstable, most of all where that element is among its competing phases.", "r²SCAN can give a metal moments that are too large, or that the real one lacks, and can choose the wrong order."], "structure": {"cell": {"a": 4.091, "c": 11.455}, "sites": [["Ti", "2a", 0, 0, 0], ["Co", "2b", 0, 0, 0.5], ["Co", "8g", 0, 0.5, 0.1218], ["Ga", "4e", 0, 0, 0.2531]], "relaxed_in": "r²SCAN", "starting_structure": "a calculated one from the Alexandria database"}, "values": {"mean_charges_e": {"Ti": 1.38, "Co": -0.34, "Ga": 0.16}, "charges_of_unlike_sites_e": {"Co1": -0.06, "Co2": -0.41}, "mean_basin_volumes_Å3": {"Ti": 8.9, "Co": 12.4, "Ga": 12.4}}, "ground_state": {"method": "r²SCAN", "program": "our DFT code", "energy_above_hull_meV_per_atom": 97, "magnetic_order": "ferromagnetic"}, "run_times": {"this_property": ["Our DFT code, r²SCAN single point with Bader charges (8 atoms, 864 k-points, spin-polarised): 2.8 min on 4 vCPUs (Intel Xeon)."]}}